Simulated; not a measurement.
{"formula": "Ca2(O2)F2", "space_group": "C2/m", "property": "refractive index and optical absorption", "method": {"name": "r²SCAN by independent particles, moved to HSE06's gap, without excitons, local fields, phonons or spin–orbit coupling", "program": "dft", "known_error": "In our tests on 54 crystals with direct gaps over 1.2 eV, it missed the refractive index measured below the gap by 3% on average, while Abbe numbers were about a quarter too high, and absorption near the edge was often only half the measured."}, "notes": ["Local fields, which are strong in a molecule or a molecular ion, would lower the index most along its bonds, and can halve the birefringence.", "Coordinates of k are in the reciprocal axes of the conventional cell.", "The remaining notes are on the crystal's structure and ground state.", "The gap in r²SCAN is typically 20 to 30% too narrow, by our tests."], "values": {"refractive_index_at_long_wavelengths": 1.58, "electronic_permittivity": 2.5, "refractive_index_at_589_nm": 1.59, "refractive_index_at_589_nm_by_polarisation": {"along b": 1.54, "at 45° from a": 1.57, "at 37° from c": 1.66}, "birefringence_at_long_wavelengths": 0.115, "birefringence_at_589_nm": 0.119, "abbe_number": 74, "onset_of_direct_absorption_at_1_per_μm_eV": 6.35, "onset_above_band_gap_eV": 0.55, "onset_of_direct_absorption_at_10_per_μm_eV": 8.27, "direct_absorption_at_589_nm_per_μm": 0, "efficiency_of_an_ideal_solar_cell_0.5_μm_thick_by_direct_absorption_percent": 0.0}, "structure": {"cell": {"a": 6.399, "b": 3.93, "c": 6.289, "beta": 97.87}, "sites": [["Ca", "4i", 0.2046, 0, 0.254], ["O", "4i", 0.4294, 0, 0.5849], ["F", "4i", 0.1573, 0, 0.8716]], "relaxed_in": "r²SCAN", "starting_structure": "a calculated one from the Open Quantum Materials Database"}, "ground_state": {"method": "r²SCAN", "program": "dft", "energy_above_hull_meV_per_atom": 5, "magnetic_order": "none"}, "notes_on_the_results": {"notes": ["Every transition is moved up by 1.69 eV, which makes the least direct gap 6.29 eV, as in HSE06. The band gap in HSE06 is 5.81 eV, and without phonons nothing is absorbed between the two.", "The transition across r²SCAN's least direct gap, at the zone-boundary point k = (1, 0, −0.5), is forbidden or nearly so: its Kane energy 2|p|²/m is under 0.01 eV. No transition at that point up to 3.0 eV higher has a mean Kane energy of 1 eV.", "Some polarisation reaches 1 per μm at 6.32 eV, and each has done so by 7.41 eV. But they don't all reach it at once until 8.17 eV.", "Up to 13 eV, the mean ε₂, smoothed, has peaks of 0.63 at 8.4 eV, 3.8 at 10.3 eV, 2.8 at 11.1 eV and 4.5 at 12.2 eV.", "The onsets share the error of HSE06's gap. In our tests on crystals other than halides to which it gave 4 to 6 eV, HSE06 missed 14 measured band gaps by 0.4 eV on average, nearly always too narrow, and 28 edges of absorption by as much, either way."]}, "run_times": {"this_property": ["HSE06 single point with band energies (6 atoms, 64 k-points, bands at 6 k-points): 7 s on 16 vCPUs (AMD EPYC).", "r²SCAN single point with independent-particle optics, 2 runs (6 atoms, 240 k-points): 8 s (1 k-point for the optics, 22 empty bands) and 94 s (28 empty bands) on 4 vCPUs (AMD EPYC).", "Together these used 8.7 vCPU-minutes."]}}